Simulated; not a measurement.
{"formula": "Tl", "space_group": "P6_3/mmc", "property": "relaxed structure and ground state", "method": {"name": "vdW-DF3-opt2", "program": "VASP 6.6.1", "in_general": "The crystal is relaxed with density functional theory in VASP, a plane-wave PAW code, using vdW-DF3-opt2, a nonlocal van der Waals functional, with spin. DFT starts from a learned potential's guess (PET-MAD or PET-OMat) where that lies near the starting structure, and from the starting structure too where the guess goes far. A few collinear magnetic orders are tried wherever a moment survives, and the relaxation keeps the starting symmetry unless such an order lowers it. All this is at 0 K, for perfectly ordered crystals, without zero-point energy, spin–orbit coupling or a Hubbard U. VASP gives the energies, forces and stresses, and our own optimiser moves the atoms and the cell, with the stress corrected for the finite cutoff."}, "values": {"volume_Å3_per_atom": 29.81, "density_g_per_cm3": 11.38, "formation_energy_eV_per_atom": 0.0, "band_gap_eV": 0.0, "magnetic_order": "none"}, "structure": {"cell": {"a": 3.518, "c": 5.562}, "sites": [["Tl", "2c", "1/3", "2/3", 0.25]], "relaxed_in": "vdW-DF3-opt2", "starting_structure": "a measured one from the Crystallography Open Database", "before_relaxation": {"space_group": "P6_3/mmc", "cell": {"a": 3.456, "c": 5.525}, "sites": [["Tl", "2c", "1/3", "2/3", 0.25]]}}, "measured": ["Measured at 297 K: a = 3.456 Å and c = 5.525 Å (Wyckoff, Crystal Structures, volume 1, 1963; COD 9008519). The relaxed volume is 4.3% larger."], "notes_on_the_results": {"notes": ["Relaxed Tl: space group P6_3/mmc, 2 atoms in the primitive cell, 29.81 Å³ per atom, 11.38 g/cm³", "Neighbours: Tl has 12 Tl (6 at 3.44 and 6 at 3.52 Å) [anticuboctahedron].", "Formation energy: 0.000 eV per atom, from hcp Tl (space group P6_3/mmc).", "Magnetism: no moments survive from a start with parallel spins.", "Band gap (vdW-DF3-opt2): none, so it is a metal. The density of states at the Fermi level, averaged over about 0.1 eV, is 0.41 per eV per atom."]}, "run_times": {"this_calculation": ["VASP, vdW-DF3-opt2 single point (2 atoms, 108 k-points, spin-polarised, light settings): 29 s on 16 vCPUs (AMD EPYC).", "The learned potential PET-OMat, finite-difference Hessian to precondition DFT's relaxation, 2 runs (2 atoms): 12 to 13 s each on 4 vCPUs (AMD EPYC).", "VASP, vdW-DF3-opt2 relaxation, 2 runs (2 atoms, 5 steps): 88 s (1,008 k-points) and 1.9 min (2,250 k-points) on 16 vCPUs (Intel Xeon).", "VASP, vdW-DF3-opt2 single point with band energies (2 atoms, 847 k-points, bands at 174 k-points): 35 s on 16 vCPUs (Intel Xeon).", "Together these used 73 vCPU-minutes."]}}